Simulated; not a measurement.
{"formula": "SrY2In2", "space_group": "P4/mbm", "property": "relaxed structure and formation energy", "method": {"name": "r²SCAN", "program": "dft", "known_error": "On alloys and other crystals with few anions or none in our tests, it missed measured formation enthalpies by 0.05 eV per atom and volumes by 1.5% on average. Its competing phases and elements may have used any of our builds. Put on one zero, their energies agreed within 0.13 meV per atom in nine of ten, but about one magnetic run in fifty ended in another state."}, "notes": ["A learned potential took the relaxation's first steps, and DFT finished it. No distortion of lower symmetry was looked for, except any that an order of spins or orbitals brings, so the crystal may be unstable against one.", "The hull is built from a list of measured and predicted phases of these elements, in the same method. Most of those were relaxed by a learned potential and then loosely by DFT, which in a few left the potential's cell as it was.", "In our tests the cohesive energies of 22 transition metals missed by 0.4 eV per atom on average, and a compound carries its elements' errors in proportion.", "The states at the Fermi level are averaged over about 0.1 eV.", "The formation energy is relative to fcc Sr (ferromagnetic in r²SCAN, unlike the real metal; the moments lower that metal by about 8 meV per Sr atom), hcp Y (ferromagnetic in r²SCAN, unlike the real metal; the moments lower that metal by about 40 meV per Y atom) and tetragonal In.", "Our list of phases has no other structure of this formula, so none was compared.", "r²SCAN can give a metal moments that are too large, or that the real one lacks, and can choose the wrong order."], "caution": "Some of these results are doubtful; see the notes after them.", "structure": {"cell": {"a": 8.789, "c": 4.009}, "sites": [["Sr", "2a", 0, 0, 0], ["Y", "4h", 0.1728, 0.6728, 0.5], ["In", "4g", 0.3777, 0.8777, 0]], "relaxed_in": "r²SCAN", "before_relaxation": {"source": "a calculated one from the Alexandria database", "space_group": "P4/mbm", "cell": {"a": 8.924, "c": 3.886}, "sites": [["Sr", "2a", 0, 0, 0], ["Y", "4h", 0.1693, 0.6693, 0.5], ["In", "4g", 0.372, 0.872, 0]]}}, "values": {"formation_energy_eV_per_atom": -0.446, "energy_above_hull_meV_per_atom": 110, "cohesive_energy_eV_per_atom": 3.41, "band_gap_eV": 0.0, "states_at_fermi_level_per_eV_per_atom": 0.54, "unenhanced_sommerfeld_coefficient_mJ_per_K2_per_mol_of_atoms": 1.28, "density_g_per_cm3": 5.31, "volume_Å3_per_atom": 30.97, "magnetic_order": "ferromagnetic", "kind_of_order_is_decided_in_this_method": false, "net_moment_μB_per_formula_unit": 1.22, "dimensions_of_bonding": 3, "is_polar": false, "nearest_neighbours_Å": {"In–In": 3.04, "Y–In": 3.24, "Sr–In": 3.49}, "neighbours": {"Sr": "4 In at 3.49 Å, 8 Y at 3.82 Å and 2 Sr at 4.01 Å", "Y": "6 In (2 at 3.24 and 4 at 3.31 Å) and 4 Sr at 3.82 Å", "In": "1 In at 3.04 Å, 6 Y (2 at 3.24 and 4 at 3.31 Å) and 2 Sr at 3.49 Å"}, "lowest_mixture_of_other_formulas": [{"formula": "Y3In2", "space_group": "I4/mcm", "share_of_atoms": 0.667, "formation_energy_eV_per_atom": -0.592, "structure_is_by_analogy": true}, {"formula": "Sr3In2", "space_group": "C2/c", "share_of_atoms": 0.333, "formation_energy_eV_per_atom": -0.484, "structure_is_by_analogy": true}], "energy_above_that_mixture_meV_per_atom": 110}, "notes_on_the_results": {"notes": ["The magnetic order is undecided, since a rougher run with opposed spins, which are slight within the atomic spheres, ended near or below parallel spins and wasn't followed up."]}, "run_times": {"relaxation_and_ground_state": ["The learned potential PET-MAD, first guess at the structure, which DFT may not use (10 atoms): 18 s on 4 vCPUs (AMD EPYC).", "r²SCAN single point, 7 runs (10 atoms): from 10 s (108 k-points, light settings) to 68 s (108 k-points, spin-polarised, light settings) on 4 vCPUs (AMD EPYC), summing to 3.2 min.", "r²SCAN single point, 11 runs (spin-polarised): from 11 s (20 atoms, 54 k-points, light settings) to 2.0 min (40 atoms, 72 k-points) on 16 vCPUs, summing to 4.6 min.", "r²SCAN relaxation, 3 runs (spin-polarised, 4 steps): from 15 s (10 atoms, 126 k-points) to 3.4 min (40 atoms, 72 k-points) on 16 vCPUs (AMD EPYC), summing to 4.1 min.", "r²SCAN single point with band energies (10 atoms, 288 k-points, bands at 103 k-points, spin-polarised): 21 s on 16 vCPUs (AMD EPYC).", "Together these used 2.6 vCPU-hours."]}}